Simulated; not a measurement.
{"formula": "KMn(CN)3", "space_group": "P2_1/c", "property": "band gap", "method": {"name": "HSE06, without phonons or spin–orbit coupling", "program": "dft", "known_error": "In our tests on 44 magnetic insulators of 3d metals, HSE06 missed the measured gap, mostly an edge of absorption, by 0.7 eV on average, and was usually too wide."}, "notes": ["The least direct gap is taken within one spin.", "HSE06 can hold up moments and open a false gap in a compound that is really a metal, as many with one d electron or a mixed valence are.", "Coordinates of k are in the reciprocal axes of the conventional cell.", "The remaining notes are on the crystal's structure and ground state.", "r²SCAN can choose the wrong magnetic order, or give one to a crystal that really has none."], "caution": "The crystal's structure or ground state is in some doubt; see the notes after the results.", "structure": {"cell": {"a": 6.777, "b": 7.376, "c": 11.997, "beta": 123.34}, "sites": [["K", "4e", 0.2178, 0.0769, 0.7447], ["Mn", "2a", 0, 0, 0], ["Mn", "2d", 0.5, 0, 0.5], ["C", "4e", 0.2384, 0.1485, 0.4646], ["C", "4e", 0.3182, 0.7202, 0.9611], ["C", "4e", 0.3836, 0.0179, 0.3137], ["N", "4e", 0.0807, 0.2414, 0.4434], ["N", "4e", 0.205, 0.648, 0.4378], ["N", "4e", 0.3122, 0.032, 0.2002]], "relaxed_in": "r²SCAN", "starting_structure": "a measured one from the Crystallography Open Database"}, "values": {"band_gap_eV": 1.99, "gap_type": "indirect", "valence_top_at": "Γ", "conduction_bottom_at": "zone-boundary point k = (0.5, 0, 0)", "least_direct_gap_eV": 2.14, "least_direct_gap_at": "Γ"}, "ground_state": {"method": "r²SCAN", "program": "dft", "energy_above_hull_meV_per_atom": 138, "band_gap_eV": 0.28, "magnetic_order": "ferrimagnetic", "kind_of_order_is_decided_in_this_method": false}, "notes_on_the_results": {"notes": ["Both edges belong to the majority spin.", "The remaining notes are on the crystal's structure and ground state.", "The magnetic order is undecided, since the lowest states are too close to rank with confidence.", "Against the structure on which the magnetic orders were first compared, the lowest one's relaxation strains the crystal by up to 3.0% and shifts atoms by up to 0.08 Å.", "Calculated moments can open a gap as narrow as this crystal's in one that is really a metal, as r²SCAN's do in TaSe₂, though a real gap may also be wider."]}, "run_times": {"this_property": ["HSE06 single point with band energies (32 atoms, 18 k-points, bands at 8 k-points, spin-polarised): 2.0 min on 16 vCPUs (AMD EPYC)."]}}